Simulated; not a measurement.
{"formula": "Ta2NbMo2", "space_group": "C2/m", "property": "plasma frequency and Fermi velocity", "method": {"name": "r²SCAN", "program": "The DFT code and BoltzTraP2 26.3.1", "known_error": "In our tests on 28 metals, its plasma frequencies missed the measured ones by 13% in the median and were mostly too high, most of all in the magnets Fe and FeSn, at 1.7 and 2.6 times the measured."}, "notes": ["BoltzTraP2 interpolated the bands from 16284 irreducible k-points. The sums over the Fermi surface are at 300 K, without spin–orbit coupling. The plasma frequency is Drude's, unscreened. All electrons are taken to have one mean free path λ, which isn't calculated. Correlations that make electrons heavier are left out."], "values": {"plasma_frequency_eV": 5.67, "rms_fermi_velocity_1e5_m_per_s": 5.32, "resistivity_times_mean_free_path_1e-16_ohm_m2": 8.88, "lowest_plasma_frequency_eV": 5.52, "highest_plasma_frequency_eV": 5.93, "resistivity_times_mean_free_path_along_best_axis_1e-16_ohm_m2": 8.34, "resistivity_times_mean_free_path_along_worst_axis_1e-16_ohm_m2": 9.3}, "structure": {"cell": {"a": 9.786, "b": 4.509, "c": 8.059, "beta": 107.38}, "sites": [["Ta", "4i", 0.0526, 0, 0.3487], ["Ta", "4i", 0.1523, 0, 0.0415], ["Nb", "4i", 0.2526, 0, 0.7393], ["Mo", "4i", 0.3527, 0, 0.4461], ["Mo", "4i", 0.4498, 0, 0.1499]], "relaxed_in": "r²SCAN", "starting_structure": "a calculated one from the Alexandria database"}, "ground_state": {"method": "r²SCAN", "program": "dft", "energy_above_hull_meV_per_atom": 29, "magnetic_order": "none"}, "notes_on_the_results": {"notes": ["The plasma frequency is 5.93 eV at 3° from the normal to the ab plane, 5.56 along b and 5.52 at 3° from a, with a root mean square of 5.67. On their own k-mesh, these sums have 0.74 states per eV and atom at the Fermi level.", "The resistivity times λ is 8.34 × 10⁻¹⁶ Ω m² at 3° from the normal to the ab plane, 9.06 along b and 9.30 at 3° from a, with a harmonic mean of 8.88."]}, "run_times": {"this_property": ["r²SCAN single point with band energies, 30 runs (10 atoms, 288 k-points): from 11 s (bands at 113 k-points) to 38 s (bands at 1,252 k-points) on 16 vCPUs (AMD EPYC), summing to 13 min.", "BoltzTraP2, band interpolation and Boltzmann transport, 4 runs (10 atoms): from 5 s (8 bands, 113 irreducible k-points) to 41 s (9 bands, 2,664 irreducible k-points) on 4 vCPUs (AMD EPYC), summing to 63 s.", "BoltzTraP2, band interpolation and Boltzmann transport, 2 runs (10 atoms, 9 bands): 2.8 min (7,461 irreducible k-points) and 16 min (16,284 irreducible k-points) on 32 vCPUs.", "Together these used 14 vCPU-hours."]}}